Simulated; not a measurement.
{"formula": "Fe3Ir4", "space_group": "I4/mmm", "property": "magnetocrystalline anisotropy and orbital moments", "method": {"name": "r²SCAN with spin–orbit coupling, in the projected form, by second variation, summed by tetrahedra", "program": "dft", "known_error": "On 20 ferromagnetic metals in our tests, given their measured structures and orders, it had the measured easy direction for 16 and the anisotropy constant within a factor of two for 10, but another order can reverse its sign. r²SCAN has no unique form for spins that can tilt. On 60 random magnets with small cells, in the DFT code but with smearing, older PAW data and coarser k-meshes, the spin–orbit part in its multicollinear form, which we trust less, differed from the projected form's by a median of 21%, and had the other sign for 6. In the projected form, second variation came within 10% of self-consistent runs for 56 of the 58 of those that had both."}, "notes": ["In the calculated order, spins are parallel out to 5.54 Å, and opposed in all of the Fe1–Fe2 pairs at 5.68 Å and in none of the Fe2–Fe2 pairs at 6.07 Å. An element's sites are numbered as they come in the structure. The real crystal's pattern can be another.", "The anisotropy field is 2K/M, the magnetic hardness is √(K/μ₀M²), and the bound on the energy product is for a coercivity as large as that field.", "With so heavy an element, second variation can be a third off a self-consistent result.", "The anisotropy is for 0 K, and includes the dipolar energy. We haven't tested the orbital moments against measurements.", "The remaining notes are on the crystal's structure and ground state.", "r²SCAN puts the magnetic metals Cr, Fe and Co too low in energy beside many of their compounds, so one that has been made can seem unstable, most of all where that element is among its competing phases.", "r²SCAN can give a metal moments that are too large, or that the real one lacks, and can choose the wrong order."], "caution": "The crystal's structure or ground state is in some doubt; see the notes after the results.", "structure": {"cell": {"a": 2.771, "c": 24.396}, "sites": [["Fe", "2a", 0, 0, 0], ["Fe", "4e", 0, 0, 0.2813], ["Ir", "4e", 0, 0, 0.1507], ["Ir", "4e", 0, 0, 0.4283]], "relaxed_in": "r²SCAN", "starting_structure": "a calculated one from the Alexandria database"}, "values": {"anisotropy_constant_MJ_per_m3": 9.07, "anisotropy_energy_meV_per_magnetic_atom": 1.8, "easy_axis": "c", "direction_is_clear_of_the_k_point_error": true, "anisotropy_field_T": 64, "magnetic_hardness_parameter": 9.47, "bound_on_the_energy_product_kJ_per_m3": 25, "spin_magnetisation_T": 0.36, "orbital_moments_μB": {"spins along c": {"Fe1": 0.127, "Fe2": 0.064, "Ir1": 0.034, "Ir2": 0.04}, "spins along a": {"Fe1": 0.109, "Fe2": 0.082, "Ir1": 0.029, "Ir2": 0.026}}}, "ground_state": {"method": "r²SCAN", "program": "dft", "energy_above_hull_meV_per_atom": 140, "magnetic_order": "ferrimagnetic", "kind_of_order_is_decided_in_this_method": false}, "notes_on_the_results": {"notes": ["Spin–orbit coupling is added to the collinear state by second variation. In r²SCAN the spin moments within atomic spheres are Fe1 −3.16, Fe2 2.98, Ir1 0.42, Ir2 −0.36 μB. The magnetic atoms are taken to be those of Fe1 and Fe2.", "The easy axis is c. Spins at right angles to it, along a, cost 1.77 meV per magnetic atom more, so K = 9.07 MJ/m³, to within about 0.52 from the k-points and how they are summed.", "In meV per magnetic atom, the energy along a less that along c is made of +1.90 from spin–orbit coupling in second variation with smearing, +0.06 from removing the smearing and −0.19 from the dipolar fields between the atoms (without a sample's shape). Half the change in each element's spin–orbit energy is Fe −0.23, Ir +2.16. That splits what two elements cause together equally between them, and would add up to the first part if second order were exact.", "Orbital moments are means over a site's atoms, projected on orthogonalised (Löwdin) atomic orbitals, in second variation, and positive where parallel to the atom's spin.", "The dipolar part is summed over the spin density of the run without spin–orbit coupling. It leaves out each atom's field on itself, taking an atom to be all the points that lie nearest to it.", "In its projected form, r²SCAN sees the spin density only along the direction that is being tested, so a tilt of the spins away from that direction has no exchange field.", "The finest k-mesh has 3,136 points. The directions' energies are summed on it by tetrahedra, which have no smearing but converge more slowly with the k-mesh. The density, the spin and orbital moments and the elements' shares have a Gaussian smearing of 0.1 eV. The PAW data and the cutoff, of 627 eV, are the defaults of the DFT code.", "The remaining notes are on the crystal's structure and ground state.", "The magnetic order is undecided, since the lowest states are too close to rank with confidence."]}, "run_times": {"this_property": ["r²SCAN single point (7 atoms, 392 k-points, spin-polarised): 14 s on 4 vCPUs (Intel Xeon).", "NumPy and SciPy, dipolar sum over the spin density: 4 s on 4 vCPUs (Intel Xeon).", "r²SCAN single point with force-theorem magnetic anisotropy, continued from the converged state, 2 runs (7 atoms, 392 k-points, spin-polarised): 36 s and 1.9 min (3,136-point k-mesh for the non-self-consistent bands) on 4 vCPUs (Intel Xeon).", "Together these used 11 vCPU-minutes."]}}